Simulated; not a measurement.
{"material": "TiP on 4H-SiC(000-1)", "family": "contacts to silicon carbide", "design": {"semiconductor": "4H-SiC", "face": "(000-1)", "contact": "TiP"}, "name": "TiP on 4H-SiC(000-1)", "semiconductor": "4H-SiC", "semiconductor_face": "(000-1)", "contact": "TiP", "contact_structure": "relaxed from COD 9008969", "contact_space_group": "P6_3/mmc", "spin": "none, so any magnetic order is left out", "terminating_element": null, "segregated_element": null, "method": "Periodic cells of alternating semiconductor and contact, each with two interfaces and its own orientation of the contact, which takes the strain. The learned potential PET-MAD chose each cell's endings and arrangement. Our DFT code then relaxed all but the semiconductor's middle in r²SCAN (PAW, 480 eV). A barrier joins r²SCAN's Fermi level to the bulk's HSE06 band edges through the electrostatic potential in that middle, with spin–orbit coupling in the valence edge. It is the named face's, and the interface energy is the mean of that face's and the opposite one's. The interface energy is against the bulk semiconductor and the strained contact, whose strain energy is the learned potential's, at the chemical potentials given, which are in the middle of any range that is left free, and against the pure element for any added atoms. That with no reservoir has each cell at the potentials that favour it least, of those that the two crystals allow. A relaxation has settled once its forces are under 0.12 eV/Å and the next step promises under 0.03 eV, or once they are under 0.35 eV/Å and two steps have gained under 0.03 eV.", "check_against_measurements": {"summary": "This method failed its comparison with measurements on such contacts. Against 8 published barriers of cleanly laid or reacted contacts on bare 6H-SiC, it was 0.39 eV off (root mean square), and 0.18 eV too high on average. Seven more, on oxygen-covered 3C-SiC, were 0.71 eV too low. Over all 15, the difference between two contacts was 0.51 eV off, which is worse than the 0.41 eV of predicting none, and had the right sign in only 12 of 23 pairs that differ by 0.2 eV or more. Most compounds, and interface energies, are unchecked. The calculated gaps are 0.11 to 0.14 eV under the measured ones in Hara's thesis (Kyoto University). So these values are this method's, and aren't known to be a real contact's.", "properties": {}}, "notes": ["on this polar face the barrier is rough, as the potential's slope in the semiconductor's middle is followed in a straight line to the face", "every interface is clean and at 0 K; the search lets the outer 3 to 4 Å of each crystal mix, which for a reactive metal can take up most or all of the contact, as that may be only 11 Å thick", "the search is short and can miss the lowest arrangement, and the barriers have no image lowering or band bending", "the k-mesh is shifted to leave out the zone's centre, so states at a band's very edge aren't sampled; a negative barrier means that the Fermi level lies in the band, and its size is rough", "VASP supplied the band edges' small steps from the k-mesh to the true extrema, and the spin–orbit shift", "the search could add or remove outer atoms, so the element that meets the contact needn't be the one that usually ends this face"], "electron_barrier_eV": 1.79, "hole_barrier_eV": 1.34, "hse06_band_gap_eV": 3.14, "interface_energy_J_per_m2": 2.25, "interface_energy_with_no_reservoir_J_per_m2": 2.33, "values_are": "means over the cells", "cells_without_a_result": 0, "barrier_standard_error_eV": 0.19, "barrier_standard_error_is": "from the 0.27 eV by which such a contact's cells usually scatter", "chemical_potentials_against_the_elements_eV": {"Si": -0.36, "C": -0.36, "Ti": -1.32, "P": -1.32}, "cells": [{"contact_face": "(0001)", "contact_strains_percent": [1.6, 1.6], "area_angstrom2": 32.8, "formula": "C36P24Si36Ti24", "electron_barrier_eV": 1.83, "hole_barrier_eV": 1.3, "interface_energy_J_per_m2": 2.17, "rough_electron_barrier_at_the_opposite_face_eV": 1.1, "k_mesh": [6, 6, 1], "largest_force_eV_per_angstrom": 0.05, "relaxation_settled": true, "thickest_mixed_layer_angstrom": 0.0, "contact_atoms": 48, "contact_atoms_over_3.6_angstrom_from_the_semiconductors": 38, "structure_from_the_learned_potential": {"lattice_angstrom": [[6.152, 0.0, 0.0], [3.076, 5.327, 0.0], [-1.527, 0.88, 46.226]], "species": ["P", "P", "P", "Ti", "Ti", "Ti", "P", "P", "P", "Si", "Si", "Si", "Si", "C", "C", "C", "C", "Si", "Si", "Si", "Si", "C", "C", "C", "C", "Si", "Si", "Si", "Si", "C", "C", "C", "C", "Si", "Si", "Si", "Si", "C", "C", "C", "C", "Si", "Si", "Si", "Si", "C", "C", "C", "C", "Si", "Si", "Si", "Si", "C", "C", "C", "C", "Si", "Si", "Si", "Si", "C", "C", "C", "C", "Si", "Si", "Si", "Si", "C", "C", "C", "C", "Si", "Si", "Si", "Si", "C", "C", "C", "C", "Ti", "Ti", "Ti", "P", "P", "P", "Ti", "Ti", "Ti", "P", "P", "P", "Ti", "Ti", "Ti", "P", "P", "P", "Ti", "Ti", "Ti", "P", "P", "P", "Ti", "Ti", "Ti", "P", "P", "P", "Ti", "Ti", "Ti", "P", "P", "P", "Ti", "Ti", "Ti"], "cartesian_positions_angstrom": [[2.075, 1.711, -15.331], [5.175, 3.607, -15.329], [5.059, 0.017, -15.329], [3.078, 3.554, -14.098], [6.157, 1.777, -14.014], [6.158, 5.331, -13.681], [7.351, 3.38, -12.511], [3.871, 5.267, -12.511], [4.168, 2.016, -12.512], [3.076, 0.003, -10.49], [4.562, 2.596, -10.372], [7.656, 2.749, -10.371], [3.165, 5.32, -10.371], [6.076, 3.564, -9.783], [1.585, 0.952, -9.781], [4.644, 0.82, -9.784], [3.077, 3.555, -9.743], [1.559, 0.912, -7.876], [6.124, 3.562, -7.876], [4.621, 0.863, -7.876], [3.076, 3.554, -7.853], [6.151, 1.778, -7.272], [7.677, 4.425, -7.253], [4.605, 4.462, -7.253], [3.097, 1.776, -7.252], [3.082, 1.776, -5.35], [4.612, 4.448, -5.351], [6.152, 1.778, -5.36], [7.685, 4.436, -5.351], [4.617, 0.886, -4.726], [6.147, 3.552, -4.726], [1.539, 0.894, -4.726], [3.076, 3.553, -4.726], [4.614, 0.888, -2.832], [6.152, 3.552, -2.832], [1.538, 0.888, -2.832], [3.076, 3.552, -2.832], [0.0, 0.0, -2.209], [7.69, 2.664, -2.209], [6.152, 5.327, -2.209], [4.614, 2.664, -2.209], [0.0, 0.0, -0.315], [7.69, 2.664, -0.315], [6.152, 5.327, -0.315], [4.614, 2.664, -0.315], [4.614, 0.888, 0.315], [6.152, 3.552, 0.315], [1.538, 0.888, 0.315], [3.076, 3.552, 0.315], [4.614, 0.888, 2.203], [6.152, 3.552, 2.203], [1.538, 0.888, 2.203], [3.076, 3.552, 2.203], [3.076, 1.776, 2.826], [4.614, 4.44, 2.826], [6.152, 1.776, 2.826], [7.69, 4.44, 2.826], [3.074, 1.774, 4.724], [4.613, 4.441, 4.724], [6.153, 1.775, 4.725], [7.689, 4.439, 4.721], [4.614, 0.886, 5.351], [6.151, 3.552, 5.352], [1.538, 0.887, 5.36], [3.074, 3.55, 5.351], [4.616, 0.876, 7.241], [3.066, 3.552, 7.241], [6.157, 3.556, 7.242], [1.537, 0.885, 7.258], [4.613, 2.661, 7.844], [7.685, 2.667, 7.866], [3.072, 5.318, 7.866], [3.083, -0.002, 7.867], [4.614, 2.661, 9.722], [1.53, 2.643, 9.784], [0.022, -0.002, 9.784], [3.066, 0.014, 9.786], [1.539, 0.885, 10.348], [6.146, 3.566, 10.426], [3.066, 3.533, 10.427], [4.635, 0.883, 10.426], [7.699, 4.44, 12.057], [4.627, 2.66, 12.235], [1.548, 0.885, 12.412], [3.571, 4.427, 13.54], [3.619, 0.867, 13.541], [6.681, 2.689, 13.541], [5.635, 0.89, 14.912], [2.585, 2.671, 14.914], [5.653, 4.423, 14.914], [7.701, 4.435, 16.455], [1.549, 0.883, 16.465], [4.625, 2.659, 16.461], [2.573, 2.663, 18.014], [5.652, 4.438, 18.014], [5.65, 0.884, 18.014], [3.6, 4.436, 19.347], [3.599, 0.885, 19.347], [6.675, 2.66, 19.347], [7.702, 4.436, 20.678], [1.55, 0.884, 20.678], [4.626, 2.66, 20.679], [2.574, 2.659, 22.228], [5.65, 4.435, 22.228], [5.65, 0.883, 22.228], [7.701, 4.435, 23.777], [1.55, 0.884, 23.778], [4.625, 2.659, 23.777], [3.6, 4.435, 25.111], [3.6, 0.883, 25.111], [6.676, 2.659, 25.111], [2.574, 2.658, 26.441], [5.65, 4.436, 26.441], [5.652, 0.884, 26.442], [7.702, 4.433, 27.989], [1.551, 0.881, 28.003], [4.626, 2.657, 27.994], [2.587, 2.69, 29.543], [5.671, 4.41, 29.544], [5.62, 0.878, 29.542]]}, "structure_relaxed_in_r2scan": {"lattice_angstrom": [[6.152, 0.0, 0.0], [3.076, 5.327, 0.0], [-1.529, 0.882, 46.2]], "species": ["P", "P", "P", "Ti", "Ti", "Ti", "P", "P", "P", "Si", "Si", "Si", "Si", "C", "C", "C", "C", "Si", "Si", "Si", "Si", "C", "C", "C", "C", "Si", "Si", "Si", "Si", "C", "C", "C", "C", "Si", "Si", "Si", "Si", "C", "C", "C", "C", "Si", "Si", "Si", "Si", "C", "C", "C", "C", "Si", "Si", "Si", "Si", "C", "C", "C", "C", "Si", "Si", "Si", "Si", "C", "C", "C", "C", "Si", "Si", "Si", "Si", "C", "C", "C", "C", "Si", "Si", "Si", "Si", "C", "C", "C", "C", "Ti", "Ti", "Ti", "P", "P", "P", "Ti", "Ti", "Ti", "P", "P", "P", "Ti", "Ti", "Ti", "P", "P", "P", "Ti", "Ti", "Ti", "P", "P", "P", "Ti", "Ti", "Ti", "P", "P", "P", "Ti", "Ti", "Ti", "P", "P", "P", "Ti", "Ti", "Ti"], "cartesian_positions_angstrom": [[2.076, 1.71, -15.313], [5.175, 3.608, -15.313], [5.058, 0.014, -15.313], [3.077, 3.552, -14.067], [6.155, 1.776, -13.972], [6.153, 5.331, -13.678], [7.346, 3.402, -12.501], [3.888, 5.259, -12.5], [4.151, 1.997, -12.501], [3.076, 0.001, -10.518], [4.56, 2.59, -10.372], [7.653, 2.749, -10.372], [3.168, 5.319, -10.371], [6.075, 3.564, -9.782], [1.586, 0.95, -9.781], [4.642, 0.816, -9.782], [3.076, 3.553, -9.74], [1.561, 0.913, -7.881], [6.12, 3.561, -7.881], [4.623, 0.857, -7.881], [3.076, 3.553, -7.858], [6.152, 1.777, -7.266], [7.676, 4.421, -7.248], [4.604, 4.462, -7.248], [3.099, 1.775, -7.248], [3.084, 1.775, -5.352], [4.611, 4.448, -5.352], [6.152, 1.776, -5.359], [7.684, 4.434, -5.352], [4.617, 0.884, -4.725], [6.146, 3.551, -4.725], [1.54, 0.894, -4.725], [3.076, 3.552, -4.725], [4.614, 0.888, -2.832], [6.152, 3.552, -2.832], [1.538, 0.888, -2.832], [3.076, 3.552, -2.832], [0.0, 0.0, -2.209], [7.69, 2.664, -2.209], [6.152, 5.327, -2.209], [4.614, 2.664, -2.209], [0.0, 0.0, -0.315], [7.69, 2.664, -0.315], [6.152, 5.327, -0.315], [4.614, 2.664, -0.315], [4.614, 0.888, 0.315], [6.152, 3.552, 0.315], [1.538, 0.888, 0.315], [3.076, 3.552, 0.315], [4.614, 0.888, 2.203], [6.152, 3.552, 2.203], [1.538, 0.888, 2.203], [3.076, 3.552, 2.203], [3.076, 1.776, 2.826], [4.614, 4.44, 2.826], [6.152, 1.776, 2.826], [7.69, 4.44, 2.826], [3.076, 1.774, 4.726], [4.613, 4.44, 4.726], [6.153, 1.776, 4.726], [7.69, 4.439, 4.724], [4.615, 0.888, 5.352], [6.151, 3.552, 5.352], [1.538, 0.888, 5.356], [3.076, 3.55, 5.352], [4.617, 0.879, 7.245], [3.068, 3.553, 7.245], [6.158, 3.558, 7.245], [1.539, 0.887, 7.253], [4.615, 2.663, 7.856], [7.686, 2.668, 7.866], [3.074, 5.321, 7.866], [3.083, 0.001, 7.866], [4.614, 2.664, 9.732], [1.534, 2.642, 9.782], [0.023, 0.006, 9.782], [3.062, 0.015, 9.782], [1.54, 0.887, 10.349], [6.15, 3.566, 10.434], [3.066, 3.542, 10.431], [4.63, 0.884, 10.431], [7.692, 4.435, 12.023], [4.626, 2.659, 12.24], [1.547, 0.884, 12.4], [3.568, 4.43, 13.528], [3.616, 0.862, 13.532], [6.684, 2.688, 13.529], [5.633, 0.887, 14.902], [2.58, 2.674, 14.901], [5.655, 4.422, 14.902], [7.699, 4.435, 16.425], [1.548, 0.883, 16.446], [4.624, 2.66, 16.434], [2.572, 2.654, 17.988], [5.649, 4.438, 17.989], [5.655, 0.881, 17.988], [3.599, 4.434, 19.332], [3.6, 0.884, 19.332], [6.674, 2.66, 19.331], [7.7, 4.436, 20.678], [1.548, 0.885, 20.679], [4.625, 2.66, 20.678], [2.574, 2.659, 22.221], [5.649, 4.436, 22.222], [5.65, 0.883, 22.221], [7.699, 4.436, 23.768], [1.548, 0.886, 23.769], [4.625, 2.66, 23.769], [3.599, 4.435, 25.112], [3.6, 0.883, 25.112], [6.676, 2.66, 25.111], [2.576, 2.657, 26.454], [5.651, 4.431, 26.457], [5.651, 0.884, 26.455], [7.701, 4.435, 27.984], [1.549, 0.884, 28.015], [4.625, 2.659, 27.991], [2.593, 2.695, 29.551], [5.671, 4.401, 29.55], [5.61, 0.884, 29.551]]}}, {"contact_face": "(0001)", "contact_strains_percent": [-0.3, -0.3], "area_angstrom2": 73.7, "formula": "C81P55Si81Ti56", "electron_barrier_eV": 1.76, "hole_barrier_eV": 1.38, "interface_energy_J_per_m2": 2.34, "rough_electron_barrier_at_the_opposite_face_eV": 0.97, "k_mesh": [4, 4, 1], "largest_force_eV_per_angstrom": 0.117, "relaxation_settled": true, "thickest_mixed_layer_angstrom": 0.0, "contact_atoms": 111, "contact_atoms_over_3.6_angstrom_from_the_semiconductors": 88, "structure_from_the_learned_potential": {"lattice_angstrom": [[9.227, 0.0, 0.0], [4.614, 7.991, 0.0], [4.193, 0.37, 46.576]], "species": ["P", "P", "P", "P", "P", "P", "P", "Ti", "Ti", "Ti", "Ti", "Ti", "Ti", "Ti", "P", "P", "P", "P", "P", "P", "Si", "Si", "Si", "Si", "Si", "Si", "Si", "Si", "Si", "C", "C", "C", "C", "C", "C", "C", "C", "C", "Si", "Si", "Si", "Si", "Si", "Si", "Si", "Si", "Si", "C", "C", "C", "C", "C", "C", "C", "C", "C", "Si", "Si", "Si", "Si", "Si", "Si", "Si", "Si", "Si", "C", "C", "C", "C", "C", "C", "C", "C", "C", "Si", "Si", "Si", "Si", "Si", "Si", "Si", "Si", "Si", "C", "C", "C", "C", "C", "C", "C", "C", "C", "Si", "Si", "Si", "Si", "Si", "Si", "Si", "Si", "Si", "C", "C", "C", "C", "C", "C", "C", "C", "C", "Si", "Si", "Si", "Si", "Si", "Si", "Si", "Si", "Si", "C", "C", "C", "C", "C", "C", "C", "C", "C", "Si", "Si", "Si", "Si", "Si", "Si", "Si", "Si", "Si", "C", "C", "C", "C", "C", "C", "C", "C", "C", "Si", "Si", "Si", "Si", "Si", "Si", "Si", "Si", "Si", "C", "C", "C", "C", "C", "C", "C", "C", "C", "Si", "Si", "Si", "Si", "Si", "Si", "Si", "Si", "Si", "C", "C", "C", "C", "C", "C", "C", "C", "C", "Ti", "Ti", "Ti", "Ti", "Ti", "Ti", "Ti", "P", "P", "P", "P", "P", "P", "P", "Ti", "Ti", "Ti", "Ti", "Ti", "Ti", "Ti", "P", "P", "P", "P", "P", "P", "P", "Ti", "Ti", "Ti", "Ti", "Ti", "Ti", "Ti", "P", "P", "P", "P", "P", "P", "P", "Ti", "Ti", "Ti", "Ti", "Ti", "Ti", "Ti", "P", "P", "P", "P", "P", "P", "P", "Ti", "Ti", "Ti", "Ti", "Ti", "Ti", "Ti", "P", "P", "P", "P", "P", "P", "P", "Ti", "Ti", "Ti", "Ti", "Ti", "Ti", "Ti", "P", "P", "P", "P", "P", "P", "P", "Ti", "Ti", "Ti", "Ti", "Ti", "Ti", "Ti"], "cartesian_positions_angstrom": [[6.764, 1.628, -15.432], [4.177, 3.988, -15.432], [7.513, 5.05, -15.432], [3.523, 0.529, -15.33], [4.843, 7.346, -15.328], [10.087, 2.796, -15.329], [10.765, 6.22, -15.226], [6.884, 6.85, -14.109], [2.935, 2.544, -14.107], [8.638, 1.278, -14.108], [6.151, 3.557, -14.082], [5.466, 0.198, -13.888], [3.587, 5.829, -13.888], [9.404, 4.642, -13.886], [5.69, 5.439, -12.542], [8.009, 3.018, -12.543], [4.754, 2.212, -12.542], [8.664, 6.837, -12.322], [12.356, 7.73, -12.326], [11.279, 4.09, -12.321], [13.72, 7.985, -10.443], [1.595, 2.776, -10.441], [7.76, 7.893, -10.442], [9.181, 5.418, -10.434], [3.026, 5.245, -10.433], [10.868, 7.993, -10.434], [6.078, 5.326, -10.353], [4.659, 2.604, -10.353], [7.725, 2.735, -10.354], [1.539, 0.889, -10.065], [10.768, 6.219, -9.804], [4.654, 0.824, -9.782], [4.538, 6.218, -9.782], [9.268, 3.62, -9.783], [6.154, 3.554, -9.75], [7.62, 6.186, -9.706], [3.142, 3.509, -9.705], [7.699, 0.969, -9.705], [1.539, 0.892, -7.949], [9.251, 3.582, -7.874], [4.58, 6.224, -7.873], [4.627, 0.858, -7.873], [10.766, 6.218, -7.882], [6.153, 3.554, -7.849], [7.67, 6.204, -7.842], [3.1, 3.544, -7.841], [7.688, 0.915, -7.841], [6.129, 7.12, -7.288], [3.077, 1.751, -7.287], [9.251, 1.793, -7.287], [9.223, 7.085, -7.254], [10.787, 4.448, -7.254], [12.288, 7.12, -7.253], [6.14, 1.78, -7.24], [7.695, 4.431, -7.24], [4.622, 4.452, -7.24], [6.147, 1.779, -5.343], [7.691, 4.437, -5.343], [9.227, 7.099, -5.35], [9.239, 1.782, -5.362], [10.771, 4.445, -5.349], [12.298, 7.108, -5.349], [3.073, 1.765, -5.362], [4.617, 4.446, -5.343], [6.142, 7.114, -5.363], [7.694, 0.895, -4.732], [9.233, 3.553, -4.727], [10.765, 6.218, -4.722], [1.538, 0.89, -4.728], [3.078, 3.546, -4.732], [4.612, 6.222, -4.727], [4.611, 0.885, -4.727], [6.151, 3.554, -4.72], [7.682, 6.218, -4.732], [7.69, 0.888, -2.832], [9.227, 3.552, -2.832], [10.765, 6.215, -2.832], [1.538, 0.888, -2.832], [3.076, 3.552, -2.832], [4.614, 6.215, -2.832], [4.614, 0.888, -2.832], [6.152, 3.552, -2.832], [7.69, 6.215, -2.832], [0.0, 0.0, -2.209], [1.538, 2.664, -2.209], [3.076, 5.327, -2.209], [3.076, 0.0, -2.209], [4.614, 2.664, -2.209], [6.152, 5.327, -2.209], [6.152, 0.0, -2.209], [7.69, 2.664, -2.209], [9.227, 5.327, -2.209], [0.0, 0.0, -0.315], [1.538, 2.664, -0.315], [3.076, 5.327, -0.315], [3.076, 0.0, -0.315], [4.614, 2.664, -0.315], [6.152, 5.327, -0.315], [6.152, 0.0, -0.315], [7.69, 2.664, -0.315], [9.227, 5.327, -0.315], [7.69, 0.888, 0.315], [9.227, 3.552, 0.315], [10.765, 6.215, 0.315], [1.538, 0.888, 0.315], [3.076, 3.552, 0.315], [4.614, 6.215, 0.315], [4.614, 0.888, 0.315], [6.152, 3.552, 0.315], [7.69, 6.215, 0.315], [7.69, 0.888, 2.203], [9.227, 3.552, 2.203], [10.765, 6.215, 2.203], [1.538, 0.888, 2.203], [3.076, 3.552, 2.203], [4.614, 6.215, 2.203], [4.614, 0.888, 2.203], [6.152, 3.552, 2.203], [7.69, 6.215, 2.203], [6.152, 1.776, 2.826], [7.69, 4.44, 2.826], [9.227, 7.103, 2.826], [9.227, 1.776, 2.826], [10.765, 4.44, 2.826], [12.303, 7.103, 2.826], [3.076, 1.776, 2.826], [4.614, 4.44, 2.826], [6.152, 7.103, 2.826], [6.151, 1.776, 4.72], [7.691, 4.439, 4.724], [9.227, 7.103, 4.724], [9.228, 1.776, 4.72], [10.766, 4.439, 4.722], [12.303, 7.102, 4.72], [3.075, 1.776, 4.722], [4.614, 4.438, 4.722], [6.151, 7.101, 4.724], [7.689, 0.887, 5.349], [9.23, 3.549, 5.357], [10.766, 6.215, 5.355], [1.536, 0.888, 5.354], [3.076, 3.551, 5.355], [4.61, 6.212, 5.356], [4.614, 0.89, 5.355], [6.152, 3.55, 5.355], [7.689, 6.214, 5.353], [7.689, 0.886, 7.23], [3.076, 3.55, 7.244], [6.15, 3.554, 7.243], [10.762, 6.21, 7.243], [1.542, 0.884, 7.243], [4.611, 6.201, 7.245], [9.24, 3.553, 7.247], [4.604, 0.894, 7.246], [7.69, 6.214, 7.247], [13.835, 7.986, 7.852], [7.693, 2.658, 7.854], [6.152, 0.003, 7.854], [6.15, 5.324, 7.86], [3.075, 0.001, 7.861], [9.23, 5.324, 7.861], [4.61, 2.673, 7.876], [12.294, 5.316, 7.876], [1.551, 2.658, 7.876], [13.82, 7.953, 9.736], [7.73, 2.661, 9.738], [6.132, 0.031, 9.739], [6.174, 5.327, 9.769], [7.682, 7.973, 9.771], [9.218, 5.339, 9.771], [4.65, 2.69, 9.784], [12.264, 5.339, 9.784], [1.547, 2.616, 9.785], [7.692, 6.214, 10.338], [4.601, 6.192, 10.382], [4.606, 0.909, 10.383], [9.254, 3.543, 10.384], [1.534, 0.85, 10.407], [6.184, 3.566, 10.41], [10.738, 6.228, 10.412], [7.69, 0.885, 10.476], [3.078, 3.549, 10.522], [10.422, 4.062, 12.159], [4.479, 4.942, 12.161], [3.614, 1.657, 12.172], [7.071, 2.739, 12.286], [0.396, 0.51, 12.285], [11.033, 7.404, 12.287], [7.704, 6.218, 12.402], [11.739, 5.486, 13.555], [1.706, 2.081, 13.551], [5.057, 3.089, 13.56], [5.703, 6.585, 13.574], [8.384, 4.298, 13.575], [9.027, 7.761, 13.579], [7.705, 0.888, 13.701], [9.727, 5.829, 14.964], [2.414, 0.164, 14.963], [6.365, 4.658, 14.965], [3.091, 3.55, 14.964], [9.031, 2.435, 14.998], [12.999, 6.957, 15.0], [5.705, 1.26, 15.0], [7.706, 6.213, 16.522], [11.001, 7.343, 16.553], [0.466, 0.51, 16.553], [7.038, 2.794, 16.554], [3.734, 1.647, 16.543], [10.353, 3.942, 16.544], [4.417, 5.056, 16.544], [2.434, 0.123, 18.122], [5.721, 1.264, 18.122], [9.024, 2.415, 18.122], [6.388, 4.693, 18.122], [3.092, 3.549, 18.127], [9.68, 5.832, 18.122], [12.984, 6.97, 18.122], [9.023, 7.733, 19.481], [7.705, 0.885, 19.474], [1.773, 2.026, 19.481], [8.364, 4.312, 19.482], [5.071, 3.169, 19.481], [11.659, 5.453, 19.481], [5.73, 6.593, 19.482], [7.707, 6.213, 20.837], [11.003, 7.356, 20.836], [0.454, 0.506, 20.836], [7.048, 2.787, 20.836], [3.752, 1.647, 20.837], [10.343, 3.93, 20.837], [4.41, 5.072, 20.837], [2.433, 0.123, 22.41], [5.729, 1.264, 22.411], [9.024, 2.406, 22.41], [6.388, 4.688, 22.41], [3.092, 3.547, 22.411], [9.685, 5.83, 22.411], [12.979, 6.972, 22.41], [7.709, 6.212, 23.98], [11.004, 7.352, 23.983], [0.457, 0.507, 23.981], [7.049, 2.79, 23.983], [3.75, 1.646, 23.983], [10.344, 3.929, 23.984], [4.41, 5.07, 23.981], [9.026, 7.734, 25.338], [7.707, 0.884, 25.339], [1.774, 2.025, 25.344], [8.367, 4.31, 25.344], [5.071, 3.166, 25.338], [11.663, 5.449, 25.344], [5.73, 6.592, 25.334], [2.436, 0.115, 26.692], [5.731, 1.264, 26.694], [9.022, 2.404, 26.699], [6.385, 4.691, 26.693], [3.098, 3.543, 26.699], [9.688, 5.835, 26.699], [12.987, 6.975, 26.693], [7.702, 6.208, 28.272], [11.022, 7.364, 28.274], [0.463, 0.496, 28.273], [7.028, 2.794, 28.274], [3.756, 1.62, 28.273], [10.344, 3.926, 28.262], [4.415, 5.074, 28.272], [2.424, 0.064, 29.856], [5.729, 1.264, 29.858], [9.001, 2.396, 29.811], [6.347, 4.727, 29.856], [3.114, 3.528, 29.811], [9.689, 5.856, 29.811], [13.035, 6.988, 29.856]]}, "structure_relaxed_in_r2scan": {"lattice_angstrom": [[9.227, 0.0, 0.0], [4.614, 7.991, 0.0], [4.198, 0.369, 46.536]], "species": ["P", "P", "P", "P", "P", "P", "P", "Ti", "Ti", "Ti", "Ti", "Ti", "Ti", "Ti", "P", "P", "P", "P", "P", "P", "Si", "Si", "Si", "Si", "Si", "Si", "Si", "Si", "Si", "C", "C", "C", "C", "C", "C", "C", "C", "C", "Si", "Si", "Si", "Si", "Si", "Si", "Si", "Si", "Si", "C", "C", "C", "C", "C", "C", "C", "C", "C", "Si", "Si", "Si", "Si", "Si", "Si", "Si", "Si", "Si", "C", "C", "C", "C", "C", "C", "C", "C", "C", "Si", "Si", "Si", "Si", "Si", "Si", "Si", "Si", "Si", "C", "C", "C", "C", "C", "C", "C", "C", "C", "Si", "Si", "Si", "Si", "Si", "Si", "Si", "Si", "Si", "C", "C", "C", "C", "C", "C", "C", "C", "C", "Si", "Si", "Si", "Si", "Si", "Si", "Si", "Si", "Si", "C", "C", "C", "C", "C", "C", "C", "C", "C", "Si", "Si", "Si", "Si", "Si", "Si", "Si", "Si", "Si", "C", "C", "C", "C", "C", "C", "C", "C", "C", "Si", "Si", "Si", "Si", "Si", "Si", "Si", "Si", "Si", "C", "C", "C", "C", "C", "C", "C", "C", "C", "Si", "Si", "Si", "Si", "Si", "Si", "Si", "Si", "Si", "C", "C", "C", "C", "C", "C", "C", "C", "C", "Ti", "Ti", "Ti", "Ti", "Ti", "Ti", "Ti", "P", "P", "P", "P", "P", "P", "P", "Ti", "Ti", "Ti", "Ti", "Ti", "Ti", "Ti", "P", "P", "P", "P", "P", "P", "P", "Ti", "Ti", "Ti", "Ti", "Ti", "Ti", "Ti", "P", "P", "P", "P", "P", "P", "P", "Ti", "Ti", "Ti", "Ti", "Ti", "Ti", "Ti", "P", "P", "P", "P", "P", "P", "P", "Ti", "Ti", "Ti", "Ti", "Ti", "Ti", "Ti", "P", "P", "P", "P", "P", "P", "P", "Ti", "Ti", "Ti", "Ti", "Ti", "Ti", "Ti", "P", "P", "P", "P", "P", "P", "P", "Ti", "Ti", "Ti", "Ti", "Ti", "Ti", "Ti"], "cartesian_positions_angstrom": [[6.794, 1.627, -15.39], [4.143, 3.952, -15.385], [7.49, 5.089, -15.386], [3.522, 0.531, -15.349], [4.836, 7.345, -15.338], [10.081, 2.798, -15.334], [10.761, 6.223, -15.249], [6.858, 6.898, -14.047], [2.899, 2.494, -14.046], [8.675, 1.269, -14.05], [6.144, 3.551, -14.079], [5.433, 0.203, -13.924], [3.591, 5.834, -13.905], [9.398, 4.632, -13.903], [5.647, 5.416, -12.542], [8.007, 3.063, -12.539], [4.789, 2.184, -12.54], [8.681, 6.878, -12.313], [12.371, 7.692, -12.308], [11.24, 4.101, -12.314], [13.729, 7.982, -10.44], [1.591, 2.767, -10.444], [7.76, 7.899, -10.438], [9.188, 5.414, -10.447], [3.026, 5.248, -10.443], [10.866, 7.987, -10.443], [6.074, 5.328, -10.359], [4.66, 2.597, -10.358], [7.733, 2.736, -10.358], [1.542, 0.888, -10.018], [10.768, 6.216, -9.797], [4.658, 0.825, -9.768], [4.539, 6.214, -9.769], [9.27, 3.62, -9.772], [6.156, 3.554, -9.752], [7.622, 6.181, -9.71], [3.145, 3.507, -9.71], [7.698, 0.969, -9.707], [1.54, 0.889, -7.953], [9.251, 3.582, -7.879], [4.58, 6.219, -7.877], [4.631, 0.857, -7.877], [10.767, 6.217, -7.89], [6.154, 3.554, -7.859], [7.666, 6.2, -7.852], [3.106, 3.538, -7.851], [7.691, 0.92, -7.85], [6.129, 7.116, -7.276], [3.08, 1.749, -7.276], [9.253, 1.793, -7.276], [9.221, 7.082, -7.248], [10.792, 4.445, -7.249], [12.29, 7.123, -7.248], [6.144, 1.781, -7.233], [7.695, 4.43, -7.234], [4.623, 4.448, -7.233], [6.148, 1.778, -5.346], [7.693, 4.436, -5.346], [9.228, 7.096, -5.353], [9.242, 1.781, -5.365], [10.774, 4.443, -5.354], [12.298, 7.109, -5.354], [3.075, 1.764, -5.365], [4.618, 4.443, -5.346], [6.142, 7.112, -5.365], [7.696, 0.895, -4.728], [9.234, 3.553, -4.724], [10.766, 6.216, -4.719], [1.539, 0.888, -4.725], [3.079, 3.545, -4.728], [4.61, 6.22, -4.724], [4.613, 0.883, -4.724], [6.153, 3.552, -4.716], [7.683, 6.217, -4.729], [7.69, 0.888, -2.832], [9.227, 3.552, -2.832], [10.765, 6.215, -2.832], [1.538, 0.888, -2.832], [3.076, 3.552, -2.832], [4.614, 6.215, -2.832], [4.614, 0.888, -2.832], [6.152, 3.552, -2.832], [7.69, 6.215, -2.832], [0.0, 0.0, -2.209], [1.538, 2.664, -2.209], [3.076, 5.327, -2.209], [3.076, 0.0, -2.209], [4.614, 2.664, -2.209], [6.152, 5.327, -2.209], [6.152, 0.0, -2.209], [7.69, 2.664, -2.209], [9.227, 5.327, -2.209], [0.0, 0.0, -0.315], [1.538, 2.664, -0.315], [3.076, 5.327, -0.315], [3.076, 0.0, -0.315], [4.614, 2.664, -0.315], [6.152, 5.327, -0.315], [6.152, 0.0, -0.315], [7.69, 2.664, -0.315], [9.227, 5.327, -0.315], [7.69, 0.888, 0.315], [9.227, 3.552, 0.315], [10.765, 6.215, 0.315], [1.538, 0.888, 0.315], [3.076, 3.552, 0.315], [4.614, 6.215, 0.315], [4.614, 0.888, 0.315], [6.152, 3.552, 0.315], [7.69, 6.215, 0.315], [7.69, 0.888, 2.203], [9.227, 3.552, 2.203], [10.765, 6.215, 2.203], [1.538, 0.888, 2.203], [3.076, 3.552, 2.203], [4.614, 6.215, 2.203], [4.614, 0.888, 2.203], [6.152, 3.552, 2.203], [7.69, 6.215, 2.203], [6.152, 1.776, 2.826], [7.69, 4.44, 2.826], [9.227, 7.103, 2.826], [9.227, 1.776, 2.826], [10.765, 4.44, 2.826], [12.303, 7.103, 2.826], [3.076, 1.776, 2.826], [4.614, 4.44, 2.826], [6.152, 7.103, 2.826], [6.151, 1.776, 4.725], [7.69, 4.44, 4.729], [9.227, 7.104, 4.729], [9.229, 1.776, 4.725], [10.766, 4.439, 4.728], [12.303, 7.103, 4.725], [3.075, 1.776, 4.728], [4.614, 4.439, 4.728], [6.152, 7.102, 4.729], [7.69, 0.888, 5.348], [9.23, 3.549, 5.354], [10.768, 6.215, 5.354], [1.536, 0.889, 5.354], [3.076, 3.552, 5.355], [4.61, 6.214, 5.354], [4.614, 0.891, 5.354], [6.151, 3.549, 5.353], [7.69, 6.215, 5.352], [7.69, 0.889, 7.238], [3.076, 3.552, 7.255], [6.148, 3.558, 7.252], [10.762, 6.209, 7.252], [1.544, 0.888, 7.253], [4.613, 6.204, 7.254], [9.238, 3.556, 7.253], [4.605, 0.895, 7.253], [7.69, 6.215, 7.251], [13.836, 7.99, 7.856], [7.693, 2.662, 7.856], [6.154, 0.004, 7.854], [6.15, 5.326, 7.859], [3.076, 0.002, 7.858], [9.23, 5.326, 7.86], [4.608, 2.673, 7.877], [12.299, 5.318, 7.881], [1.548, 2.664, 7.881], [13.831, 7.966, 9.748], [7.716, 2.671, 9.748], [6.134, 0.025, 9.745], [6.17, 5.337, 9.777], [7.691, 7.974, 9.775], [9.216, 5.339, 9.778], [4.649, 2.682, 9.793], [12.27, 5.348, 9.799], [1.538, 2.622, 9.798], [7.693, 6.216, 10.332], [4.607, 6.213, 10.39], [4.615, 0.901, 10.381], [9.238, 3.548, 10.392], [1.545, 0.859, 10.406], [6.172, 3.571, 10.404], [10.744, 6.228, 10.406], [7.69, 0.891, 10.48], [3.079, 3.551, 10.526], [10.422, 4.021, 12.181], [4.466, 4.917, 12.157], [3.608, 1.668, 12.178], [7.097, 2.731, 12.285], [0.368, 0.494, 12.285], [11.022, 7.433, 12.278], [7.702, 6.209, 12.402], [11.732, 5.486, 13.541], [1.708, 2.061, 13.561], [5.063, 3.088, 13.557], [5.704, 6.58, 13.564], [8.384, 4.295, 13.578], [9.025, 7.757, 13.563], [7.702, 0.886, 13.703], [9.71, 5.846, 14.974], [2.423, 0.144, 14.974], [6.375, 4.667, 14.972], [3.092, 3.548, 14.968], [9.035, 2.428, 15.001], [12.993, 6.954, 14.995], [5.694, 1.259, 14.998], [7.707, 6.212, 16.51], [11.0, 7.344, 16.537], [0.466, 0.505, 16.54], [7.039, 2.792, 16.54], [3.738, 1.644, 16.526], [10.349, 3.938, 16.525], [4.415, 5.059, 16.527], [2.438, 0.127, 18.108], [5.723, 1.266, 18.102], [9.029, 2.412, 18.102], [6.389, 4.69, 18.107], [3.094, 3.549, 18.103], [9.682, 5.834, 18.103], [12.986, 6.973, 18.102], [9.024, 7.733, 19.471], [7.706, 0.885, 19.462], [1.774, 2.027, 19.469], [8.363, 4.31, 19.468], [5.069, 3.169, 19.469], [11.66, 5.451, 19.466], [5.729, 6.592, 19.467], [7.704, 6.209, 20.838], [11.002, 7.351, 20.838], [0.455, 0.501, 20.837], [7.045, 2.782, 20.837], [3.75, 1.642, 20.837], [10.339, 3.927, 20.838], [4.409, 5.069, 20.836], [2.431, 0.125, 22.398], [5.728, 1.266, 22.398], [9.022, 2.406, 22.399], [6.385, 4.691, 22.399], [3.09, 3.549, 22.399], [9.682, 5.832, 22.4], [12.978, 6.975, 22.397], [7.702, 6.211, 23.962], [11.0, 7.354, 23.962], [0.454, 0.501, 23.963], [7.044, 2.782, 23.961], [3.751, 1.64, 23.962], [10.34, 3.923, 23.96], [4.41, 5.068, 23.962], [9.026, 7.732, 25.329], [7.707, 0.884, 25.33], [1.774, 2.025, 25.328], [8.362, 4.311, 25.326], [5.069, 3.166, 25.327], [11.661, 5.451, 25.326], [5.728, 6.593, 25.328], [2.439, 0.125, 26.694], [5.732, 1.269, 26.694], [9.024, 2.412, 26.692], [6.383, 4.69, 26.696], [3.094, 3.55, 26.692], [9.687, 5.833, 26.688], [12.982, 6.975, 26.697], [7.702, 6.202, 28.263], [11.009, 7.359, 28.259], [0.466, 0.502, 28.259], [7.036, 2.788, 28.256], [3.758, 1.634, 28.256], [10.346, 3.928, 28.247], [4.407, 5.074, 28.26], [2.43, 0.084, 29.832], [5.732, 1.263, 29.842], [9.035, 2.418, 29.799], [6.35, 4.722, 29.838], [3.087, 3.548, 29.801], [9.685, 5.825, 29.799], [13.021, 6.994, 29.833]]}}], "notes_on_the_results": {"notes": ["the search could add or remove atoms at the chemical potentials given, as if from a reservoir, and the interface energy includes what that gained; had the two crystals been their only source, with pure elements left over, the same cells would give 2.33 J/m², or less if those elements reacted in turn"]}, "run_times": ["structure search with the learned potential PET-MAD, 2 runs (120 to 273 atoms): 552 to 987 s each on 16 vCPUs (AMD EPYC).", "r²SCAN relaxation in our DFT code, 2 runs (120 to 273 atoms): 193 to 365 s each on 16 vCPUs (Intel Xeon).", "r²SCAN single point in our DFT code (120 atoms): 976 s on 16 vCPUs (Intel Xeon).", "r²SCAN single point in our DFT code (273 atoms): 225 s on 60 vCPUs (Intel Xeon)."]}